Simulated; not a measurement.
{"formula": "TaNbGe", "space_group": "Pnma", "property": "optical response and colour of a metal", "method": {"name": "r²SCAN", "program": "dft", "known_error": "In our tests on 21 metals, its reflectance near 633 nm missed the measured one by 4 percentage points in the median, but by 19 to 28 in copper, TiN and AuAl₂, and in an earlier test by 38 in VN."}, "notes": ["The spectrum is that of independent particles, without local fields or spin–orbit coupling. The free electrons' damping isn't calculated, but taken as 0.1 eV. The transitions between bands are smeared by 0.1 eV, and their lifetimes, which would smooth peaks and dips, are left out.", "A reflectance is a flat surface's at normal incidence, and the colour is that of its mirror reflection in daylight. They and ε are means over polarisations. The film is free-standing and has that mean ε, and the sunlight is AM1.5G. The sphere is far smaller than the wavelength, and a value for a range is a mean over photon energy.", "The lowest plasmon is taken as the first energy at which ε₁ rises through zero with an ε₂ under 2, or under 5 if that zero is sharp. The strongest peak of energy loss can lie far higher. Over 8 eV ε₁ often grazes zero, so the plasmon can be many eV wide, and another zero could have counted. Its energy hasn't been tested against measurement."], "structure": {"cell": {"a": 6.799, "b": 3.543, "c": 8.478}, "sites": [["Ta", "4c", 0.1383, 0.25, 0.0633], ["Nb", "4c", 0.0467, 0.25, 0.6725], ["Ge", "4c", 0.2464, 0.25, 0.3603]], "relaxed_in": "r²SCAN", "starting_structure": "a guess, made by putting other elements into another crystal's structure, and relaxing or resizing it with learned potentials"}, "values": {"unscreened_plasma_energy_of_free_electrons_eV": 3.23, "least_unscreened_plasma_energy_over_polarisations_eV": 2.7, "polarisation_of_plasmon_and_onset": "along c", "lowest_plasmon_eV": 20.18, "interband_onset_eV": null, "reflectance_percent": {"450 nm": 50, "550 nm": 54, "633 nm": 55, "650 nm": 55}, "permittivity_at_633_nm": {"ε1": 3.2, "ε2": 24}, "interband_ε2": {"0.5 eV": 63, "0.75 eV": 48, "1 eV": 39, "1.25 eV": 35, "1.5 eV": 29, "2 eV": 24, "3 eV": 16, "5 eV": 11}, "colour_CIELAB": {"L*": 78, "a*": 0, "b*": 4, "C*": 4}, "sunlight_absorbed_by_an_opaque_piece_percent": 43, "daylight_through_a_10_nm_film_percent": 20, "width_of_hyperbolic_range_eV": 0.0, "absorption_of_a_small_sphere_in_water_um2_per_um3": {"400 to 700 nm": 12, "700 to 1350 nm": 4.2}, "mean_interband_ε2_from_800_to_2500_nm": 41}, "ground_state": {"method": "r²SCAN", "program": "dft", "energy_above_hull_meV_per_atom": 0, "magnetic_order": "none"}, "notes_on_the_results": {"notes": ["The free electrons' plasma energy is 3.23 eV (3.3 along a, 2.7 along b and 3.6 along c). The plasmon is given for light polarised along c, where the crystal conducts best. That polarisation's ε₁ first rises through zero at 0.70 eV, but with an ε₂ of 39 that is too damped to count as a plasmon. The lowest zero that is sharp, or has little loss, is the plasmon at 20.18 eV.", "Up to 8 eV, the mean ε₂ of the transitions between bands has a local peak of 9.7 at 6.8 eV. For light polarised along c, the ε₂ of the transitions between bands is already over 1 at 0.3 eV, the lowest energy that is looked at, so no onset is given. A clear window, in which it stays under 1 just above the plasmon, is looked for only where the plasmon lies under 5 eV.", "At 633 nm, depending on the polarisation, it reflects 53% along a, 56% along b and 56% along c, a contrast of 4 points by the unrounded values.", "The absorption of a small sphere of it in water has no strong, clear peak between 0.5 and 5 eV, but rises to 45 μm² per μm³ by 5 eV. The sphere's plasmon needs ε₁ near −3.5 and a small ε₂.", "From 0.36 eV to 1.65 eV, ε₁ is negative for one polarisation and positive for another, and that is the widest of several such stretches. But to count as hyperbolic it has to be larger in size than ε₂ in both, and no such range is 0.05 eV wide. Within that stretch it comes nearest at 0.52 eV, where ε is −9.7 + 100i along a, 18 + 56i along b and −17 + 52i along c."]}, "run_times": {"this_property": ["r²SCAN single point with independent-particle optics (12 atoms, 280 k-points, 140-point k-mesh for the optics, 183 bands, k·p interpolation between the k-points): 2.1 min on 4 vCPUs (AMD EPYC)."]}}